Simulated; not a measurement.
{"formula": "Ga2O3", "crystal": "β-Ga2O3", "space_group": "C2/m", "property": "how much a point defect lowers the lattice thermal conductivity", "of": {"defect": "Er on Ga's site", "site": "4i (0.3412, 0, 0.1853)", "charge": 0, "unpaired_electrons": 0, "guest's_distance_from_that_site_in_r²SCAN_Å": 0.13, "masses_amu": {"Er": 167.3, "Ga": 69.7}, "1e20_per_cm3_as_percent_of_the_atoms": 0.11}, "series": ["Defects on Ga's site in β-Ga2O3, at a charge of 0, as scatterers of heat", "Er on Ga's site in β-Ga2O3, at each charge, as a scatterer of heat", "Er on Ga's site in different crystals, at a charge of 0, as a scatterer of heat"], "method": {"programs": "VASP 6.6.1 for the forces, phono3py 4.13 for three-phonon scattering and the Boltzmann equation, FourPhonon 1.3 for four-phonon scattering, and our own scripts for the sum over the three lowest branches, isotope scattering (by Tamura's formula), relaxations, force constants and T-matrix", "steps": ["The defect's spin and starting structure were taken from a separate search of ours in VASP, among several structures.", "It was relaxed in r²SCAN in supercells of 90 and 160 sites, and from r²SCAN's structure in HSE06 and in PBEsol in 90, each at that method's own lattice constants. Its distances and stretching constants are given for the large supercell in r²SCAN, and for the small one in the other two.", "In each of those, force constants were calculated for the guest and its first neighbours, and for any far-moved or spin-bearing atoms and their neighbours, by moves of ±0.02 Å, with symmetry used for equivalent atoms. In r²SCAN's small supercell that was done for the nearest 16 atoms, out to about the second neighbours, and every method takes the outer ones' part from there. HSE06 and PBEsol take the change from the small supercell to the large one from r²SCAN. Further out, to about 9 Å, the change in the force constants comes from the defect's strain and the pure crystal's third-order constants.", "Each phonon's rate of scattering is the T-matrix's, which holds to all orders for one defect in an endless crystal (after Mingo and others, 2010). It's averaged over the defect's orientations, multiplied by the concentration, and added to the phonon's other rates. A rate that is given for a frequency is a weighted mean over the phonons within about 12% of it, each scaled to it as the fourth power (or within about 20% and as the square, for the pure crystal's). So near a sharp resonance it can be far from the rate at that very frequency. Mass and bonds interfere, so their separate parts don't add up to the whole. A resonance here is a frequency at which one scattering channel's phase shift rises through an odd multiple of π/2, where that channel scatters as strongly as it can. It may be sharp or very broad, and is counted only if the shift goes on by at least 0.1π before it falls back. The shifts are found with the crystal's spectrum smoothed over about 0.2% of its highest frequency, so a resonance that needs a sharper feature of that spectrum, such as a flat band's edge, isn't counted. In 200 tests on coarser grids of frequencies and wavevectors, 96% gave the same result within 3%. In the others the lowest resonance moved by up to 60%, or was found on only one grid.", "The pure crystal was relaxed in each method, at 0 K and with no thermal expansion. HSE06's was relaxed in r²SCAN with the hybrid's change in the forces and stress added, as found in a supercell of 90 atoms.", "Its harmonic force constants come from moving each atom by ±0.02 Å, in r²SCAN in a supercell of 160 atoms. HSE06's and PBEsol's are those, plus the method's own difference from r²SCAN in 90 atoms. Each supercell has one k-point, away from Γ, and a cutoff of 420 eV. The dipoles' long-range part has VASP's Born charges in PBEsol, and the electronic permittivity in r²SCAN from our DFT code. It's multiplied by 1.05 in HSE06 and 0.91 in PBEsol, as fitted to their distant force constants.", "Its third- and fourth-order constants were fitted to the forces in small, randomly shaken supercells, in r²SCAN and in PBEsol. HSE06 has no fit of its own. It takes r²SCAN's, with the third order multiplied by 0.99, the ratio of the two methods' cubic forces in one shaken supercell.", "The conductivity is the lattice's alone, with three-phonon, four-phonon and natural isotope scattering, and is a mean over directions unless one is named. Relaxation times were summed over a mesh of 2,990 wavevectors, except in the three lowest branches, which our own script summed over 6,000 distinct ones that crowd towards Γ. There the three- and four-phonon rates are interpolated, with the three-phonon ones near Γ calculated on meshes two and four times as fine. For longer waves than were calculated, both are taken to fall as the square of the frequency. What the full solution of the Boltzmann equation adds to the relaxation times' result was taken from a mesh of 126 wavevectors, and the tunnelling between branches was added."], "known_error": "This method missed our pass mark against measurements at 300 K. For 11 impurities that give few free carriers, r²SCAN's added thermal resistivity is typically off by a factor of 1.6, either way, where the mark was 1.5. The worst three are off by 2.5 to 3, and the conductivity itself typically by 22%. Of 21 pairs of their samples that differ clearly, 15 are in the right order. A twelfth impurity gave no result. No oxide is in that check. The change in the force constants is cut off beyond the nearest atoms, in every method alike. Against r²SCAN's own forces for a frozen sound wave, on ten dopants, that put the bonds' part of the scattering off by about 10% in the middle of the acoustic band, and by a typical factor of 1.5 (2.7 at worst) at the lowest frequencies tested, either way. Against published calculations of 12 defects, r²SCAN's added resistivity is within 40% for nine. For three shallow dopants it's about two to four times smaller than theirs, which we haven't explained."}, "results": {"r²SCAN": {"mean_conductivity_at_300_K_W_per_m_K": {"pure": 19.0, "1e17 per cm³": 19.0, "1e18 per cm³": 18.9, "1e19 per cm³": 18.1, "1e20 per cm³": 14.4, "1e21 per cm³": 8.21}, "defects_per_cm3_that_lower_it_by": {"a tenth": 2.4e+19, "half": 6.1e+20}, "with_1e20_defects_per_cm3": {"fall_at_300_K_percent": 24, "added_thermal_resistivity_at_300_K_m_K_per_kW": 17, "conductivity_at_300_K_with_part_of_the_scattering_W_per_m_K": {"the change of mass alone": 16.7, "the change of the bonds alone": 16.4}, "other_conductivities_W_per_m_K": {"along a, at 300 K": {"pure": 14.1, "with_defects": 10.7}, "along b, at 300 K": {"pure": 24.5, "with_defects": 18.8}, "across a and b, at 300 K": {"pure": 18.6, "with_defects": 13.8}, "at 200 K": {"pure": 32.5, "with_defects": 21.7}, "at 400 K": {"pure": 13.6, "with_defects": 11.0}, "at 600 K": {"pure": 8.71, "with_defects": 7.53}, "with boundaries that limit free paths to 20 nm, at 300 K": {"pure": 6.17, "with_defects": 5.32}, "with boundaries that limit free paths to 100 nm, at 300 K": {"pure": 10.2, "with_defects": 7.9}, "with boundaries that limit free paths to 1000 nm, at 300 K": {"pure": 15.0, "with_defects": 10.9}}, "below_which_half_of_the_heat_is_carried_by_relaxation_times_at_300_K": {"frequency_THz": {"pure": 2.3}, "free_path_nm": {"pure": 79}}, "mean_scattering_rates_of_phonons_at_300_K_per_ns": {"1 THz": {"by_the_defects": 0.62, "by_their_mass_alone": 0.18, "by_their_bonds_alone": 0.23, "in_the_pure_crystal": 16}, "1.5 THz": {"by_the_defects": 7.3, "by_their_mass_alone": 1.2, "by_their_bonds_alone": 1.5, "in_the_pure_crystal": 36}, "2 THz": {"by_the_defects": 120, "by_their_mass_alone": 6.2, "by_their_bonds_alone": 8.0, "in_the_pure_crystal": 63}, "3 THz": {"by_the_defects": 99, "by_their_mass_alone": 63, "by_their_bonds_alone": 70, "in_the_pure_crystal": 130}, "4 THz": {"by_the_defects": 62, "by_their_mass_alone": 51, "by_their_bonds_alone": 57, "in_the_pure_crystal": 210}, "6 THz": {"by_the_defects": 54, "by_their_mass_alone": 24, "by_their_bonds_alone": 40, "in_the_pure_crystal": 320}}}, "lowest_resonance": {"frequency_THz": 2.0}, "the_guest's_neighbours": [{"to": "3 O", "distance_Å": 2.13, "stretching_constant_eV_per_Å2": 8.9}, {"to": "1 O", "distance_Å": 2.24, "stretching_constant_eV_per_Å2": 4.8}, {"to": "2 O", "distance_Å": 2.27, "stretching_constant_eV_per_Å2": 3.6}], "Ga's_neighbours_in_the_pure_crystal": [{"to": "3 O", "distance_Å": 1.95, "stretching_constant_eV_per_Å2": 6.1}, {"to": "1 O", "distance_Å": 2.01, "stretching_constant_eV_per_Å2": 3.3}, {"to": "2 O", "distance_Å": 2.08, "stretching_constant_eV_per_Å2": 1.2}], "principal_stiffnesses_against_moving_that_atom_alone_eV_per_Å2": {"Er": [14.6, 20.4, 23.6], "Ga in the pure crystal": [13.7, 18.4, 19.8]}}, "HSE06": {"mean_conductivity_at_300_K_W_per_m_K": {"pure": 16.4, "1e17 per cm³": 16.4, "1e18 per cm³": 16.4, "1e19 per cm³": 15.8, "1e20 per cm³": 13.0, "1e21 per cm³": 7.8}, "defects_per_cm3_that_lower_it_by": {"a tenth": 3.2e+19, "half": 8.3e+20}, "with_1e20_defects_per_cm3": {"fall_at_300_K_percent": 21, "added_thermal_resistivity_at_300_K_m_K_per_kW": 16, "conductivity_at_300_K_with_part_of_the_scattering_W_per_m_K": {"the change of mass alone": 14.6, "the change of the bonds alone": 14.7}, "other_conductivities_W_per_m_K": {"along a, at 300 K": {"pure": 12.1, "with_defects": 9.68}, "along b, at 300 K": {"pure": 20.9, "with_defects": 16.8}, "across a and b, at 300 K": {"pure": 16.3, "with_defects": 12.6}, "at 200 K": {"pure": 27.7, "with_defects": 19.6}, "at 400 K": {"pure": 11.8, "with_defects": 9.88}, "at 600 K": {"pure": 7.61, "with_defects": 6.77}, "with boundaries that limit free paths to 20 nm, at 300 K": {"pure": 5.65, "with_defects": 4.97}, "with boundaries that limit free paths to 100 nm, at 300 K": {"pure": 9.04, "with_defects": 7.28}, "with boundaries that limit free paths to 1000 nm, at 300 K": {"pure": 13.1, "with_defects": 10.0}}, "below_which_half_of_the_heat_is_carried_by_relaxation_times_at_300_K": {"frequency_THz": {"pure": 2.2}, "free_path_nm": {"pure": 74}}, "mean_scattering_rates_of_phonons_at_300_K_per_ns": {"1 THz": {"by_the_defects": 0.49, "by_their_mass_alone": 0.18, "by_their_bonds_alone": 0.18, "in_the_pure_crystal": 21}, "1.5 THz": {"by_the_defects": 5.0, "by_their_mass_alone": 1.2, "by_their_bonds_alone": 1.1, "in_the_pure_crystal": 47}, "2 THz": {"by_the_defects": 78, "by_their_mass_alone": 6.3, "by_their_bonds_alone": 5.1, "in_the_pure_crystal": 82}, "3 THz": {"by_the_defects": 91, "by_their_mass_alone": 70, "by_their_bonds_alone": 62, "in_the_pure_crystal": 160}, "4 THz": {"by_the_defects": 67, "by_their_mass_alone": 53, "by_their_bonds_alone": 58, "in_the_pure_crystal": 280}, "6 THz": {"by_the_defects": 53, "by_their_mass_alone": 25, "by_their_bonds_alone": 37, "in_the_pure_crystal": 380}}}, "lowest_resonance": {"frequency_THz": 2.2}, "the_guest's_neighbours": [{"to": "3 O", "distance_Å": 2.13, "stretching_constant_eV_per_Å2": 8.9}, {"to": "1 O", "distance_Å": 2.23, "stretching_constant_eV_per_Å2": 4.9}, {"to": "2 O", "distance_Å": 2.26, "stretching_constant_eV_per_Å2": 3.8}], "Ga's_neighbours_in_the_pure_crystal": [{"to": "2 O", "distance_Å": 1.94, "stretching_constant_eV_per_Å2": 5.8}, {"to": "1 O", "distance_Å": 1.94, "stretching_constant_eV_per_Å2": 5.4}, {"to": "1 O", "distance_Å": 2.01, "stretching_constant_eV_per_Å2": 3.1}, {"to": "2 O", "distance_Å": 2.08, "stretching_constant_eV_per_Å2": 0.8}], "principal_stiffnesses_against_moving_that_atom_alone_eV_per_Å2": {"Er": [14.9, 20.8, 24.0], "Ga in the pure crystal": [13.3, 17.4, 19.4]}}, "PBEsol": {"mean_conductivity_at_300_K_W_per_m_K": {"pure": 17.2, "1e17 per cm³": 17.2, "1e18 per cm³": 17.1, "1e19 per cm³": 16.4, "1e20 per cm³": 13.1, "1e21 per cm³": 7.48}, "defects_per_cm3_that_lower_it_by": {"a tenth": 2.5e+19, "half": 6.3e+20}, "with_1e20_defects_per_cm3": {"fall_at_300_K_percent": 24, "added_thermal_resistivity_at_300_K_m_K_per_kW": 18, "conductivity_at_300_K_with_part_of_the_scattering_W_per_m_K": {"the change of mass alone": 15.2, "the change of the bonds alone": 14.8}, "other_conductivities_W_per_m_K": {"along a, at 300 K": {"pure": 12.5, "with_defects": 9.55}, "along b, at 300 K": {"pure": 22.4, "with_defects": 17.3}, "across a and b, at 300 K": {"pure": 16.8, "with_defects": 12.5}, "at 200 K": {"pure": 29.1, "with_defects": 19.6}, "at 400 K": {"pure": 12.3, "with_defects": 10.0}, "at 600 K": {"pure": 7.93, "with_defects": 6.88}, "with boundaries that limit free paths to 20 nm, at 300 K": {"pure": 5.83, "with_defects": 5.05}, "with boundaries that limit free paths to 100 nm, at 300 K": {"pure": 9.48, "with_defects": 7.4}, "with boundaries that limit free paths to 1000 nm, at 300 K": {"pure": 13.8, "with_defects": 10.1}}, "below_which_half_of_the_heat_is_carried_by_relaxation_times_at_300_K": {"frequency_THz": {"pure": 2.2}, "free_path_nm": {"pure": 72}}, "mean_scattering_rates_of_phonons_at_300_K_per_ns": {"1 THz": {"by_the_defects": 0.84, "by_their_mass_alone": 0.21, "by_their_bonds_alone": 0.32, "in_the_pure_crystal": 18}, "1.5 THz": {"by_the_defects": 12, "by_their_mass_alone": 1.4, "by_their_bonds_alone": 2.1, "in_the_pure_crystal": 40}, "2 THz": {"by_the_defects": 120, "by_their_mass_alone": 8.2, "by_their_bonds_alone": 14, "in_the_pure_crystal": 70}, "3 THz": {"by_the_defects": 98, "by_their_mass_alone": 63, "by_their_bonds_alone": 62, "in_the_pure_crystal": 140}, "4 THz": {"by_the_defects": 55, "by_their_mass_alone": 46, "by_their_bonds_alone": 54, "in_the_pure_crystal": 230}, "6 THz": {"by_the_defects": 49, "by_their_mass_alone": 20, "by_their_bonds_alone": 37, "in_the_pure_crystal": 350}}}, "lowest_resonance": {"frequency_THz": 1.9}, "the_guest's_neighbours": [{"to": "3 O", "distance_Å": 2.13, "stretching_constant_eV_per_Å2": 8.9}, {"to": "1 O", "distance_Å": 2.23, "stretching_constant_eV_per_Å2": 4.8}, {"to": "2 O", "distance_Å": 2.26, "stretching_constant_eV_per_Å2": 3.7}], "Ga's_neighbours_in_the_pure_crystal": [{"to": "3 O", "distance_Å": 1.95, "stretching_constant_eV_per_Å2": 5.7}, {"to": "1 O", "distance_Å": 2.02, "stretching_constant_eV_per_Å2": 3.2}, {"to": "2 O", "distance_Å": 2.08, "stretching_constant_eV_per_Å2": 1.2}], "principal_stiffnesses_against_moving_that_atom_alone_eV_per_Å2": {"Er": [14.1, 19.8, 22.8], "Ga in the pure crystal": [12.6, 16.7, 18.4]}}}, "agreement": "At 300 K, 1e20 of these defects per cm³ lower the mean conductivity by 24% in r²SCAN, 21% in HSE06 and 24% in PBEsol. So the methods agree closely on the added resistivity, whose largest value is 1.14 times the smallest. Beside that of the Ga that it replaces, the guest's mean stiffness is 13% higher in r²SCAN, 19% higher in HSE06 and 19% higher in PBEsol. In every method the changes of mass and of the bonds scatter about equally. The lowest resonance is at 2.0 THz in r²SCAN, 2.2 THz in HSE06 and 1.9 THz in PBEsol.", "structure": {"host": {"cell_in_Å": {"r²SCAN": {"a": 12.276, "b": 3.047, "c": 5.822, "β": 103.8}, "HSE06": {"a": 12.285, "b": 3.042, "c": 5.807, "β": 103.736}, "PBEsol": {"a": 12.273, "b": 3.049, "c": 5.811, "β": 103.733}}, "sites_in_r²SCAN": [["Ga", "4i", 0.0907, 0.0, 0.295], ["Ga", "4i", 0.3412, 0.0, 0.1853], ["O", "4i", 0.1647, 0.0, 0.6094], ["O", "4i", 0.1733, 0.0, 0.0629], ["O", "4i", 0.4963, 0.0, 0.7561]], "starting_structure": "a measured one from the Crystallography Open Database"}, "the_guest's_place_in_r²SCAN_as_fractions_of_the_cell": [0.347, 0.0, 0.207], "nearby_atoms_in_r²SCAN_in_Å_from_the_guest_with_x_along_a_and_y_in_the_plane_of_a_and_b": [["Er", 0.0, 0.0, 0.0], ["O", 2.1, 0.0, 0.26], ["O", -0.46, -1.73, 1.15], ["O", -0.46, 1.73, 1.15], ["O", -2.06, 0.0, -0.88], ["O", 0.12, -1.64, -1.57], ["O", 0.12, 1.64, -1.57], ["Ga", -0.02, 3.11, -0.13], ["Ga", -0.02, -3.11, -0.13], ["O", 1.06, 0.0, 3.01], ["Ga", -1.78, -1.54, -2.23], ["Ga", -1.78, 1.54, -2.23], ["Ga", 0.09, -1.58, 2.89], ["Ga", 0.09, 1.58, 2.89], ["Ga", -3.33, 0.0, 0.48]]}, "notes": {"on all the methods": ["These values are for this defect alone, spread at random, with no clusters or precipitates. The higher concentrations may be far more than the crystal can dissolve.", "The 4f electrons of Er are held in the core, as many as Er³⁺ has.", "Spin–orbit coupling is left out.", "In r²SCAN, the added resistivity at 1e20 per cm³ changes by 3.5% without the finest mesh of wavevectors, by relaxation times, and by 1.1% if the second neighbours' own force constants come from the strain alone.", "One of the pure crystal's shear moduli can be found from its long waves in two ways, which elasticity requires to agree. As speeds of sound, they differ by 8% in r²SCAN, probably from errors in the supercell's most distant force constants. ", "The pure crystal's own force constants and scattering rates were calculated once beforehand, in 1,291 core-hours, which the runs below leave out."]}, "run_times": ["r²SCAN relaxation in VASP (90 atoms): 1,386 s on 16 vCPUs (AMD EPYC).", "r²SCAN force constants in VASP, 5 runs (90 atoms): 1,495 to 2,708 s each on 16 vCPUs (AMD EPYC).", "the change in the force constants, and the supercell's stability, 4 runs: 1 to 2 s each on 4 vCPUs (AMD EPYC, Intel Xeon).", "r²SCAN relaxation in VASP (160 atoms): 1,036 s on 32 vCPUs (Intel Xeon).", "r²SCAN force constants in VASP, 5 runs (160 atoms): 2,103 to 3,905 s each on 32 vCPUs (AMD EPYC).", "the T-matrix, and the Boltzmann equation in phono3py, 3 runs: 104 to 213 s each on 16 vCPUs (AMD EPYC, Intel Xeon).", "the scattering's phase shifts, for any resonances, 3 runs: 65 to 78 s each on 16 vCPUs (AMD EPYC).", "HSE06 relaxation in VASP (90 atoms): 1,380 s on 32 vCPUs (Intel Xeon).", "HSE06 force constants in VASP, 5 runs (90 atoms): 4,941 to 15,063 s each on 32 vCPUs (AMD EPYC, Intel Xeon).", "PBEsol relaxation in VASP (90 atoms): 267 s on 16 vCPUs (Intel Xeon).", "PBEsol force constants in VASP (90 atoms): 2,241 s on 16 vCPUs (AMD EPYC)."]}